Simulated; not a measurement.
{"formula": "La2PtCuSn4", "space_group": "Amm2", "property": "Bader charges", "method": {"name": "r²SCAN, with Bader's analysis of the density", "program": "our DFT code", "known_error": "In our tests on over 100 crystals, our DFT code's and VASP's mean charges of an element differed by 0.01 e in the median, and by about 0.3 e at most, in perchlorates, where our DFT code's match a calculation with all the electrons."}, "notes": ["Sites are numbered by element in the order of the structure's list, and are given only where an element's atoms differ by 0.05 e or more.", "A Bader charge is not an oxidation state: in a salt it's usually smaller, and in an alloy it also counts how the atoms share the space.", "Our own script averages the atoms' charges, and gives any maximum of the density on a bond between two like atoms of a non-metal or metalloid to those atoms.", "Electrons between the atoms, as in an electride, count as an atom's unless the density has a maximum there.", "The values leave out spin–orbit coupling."], "structure": {"cell": {"a": 4.63, "b": 4.544, "c": 18.945}, "sites": [["La", "2a", 0, 0, 0], ["La", "2b", 0.5, 0, 0.2159], ["Pt", "2a", 0, 0, 0.7898], ["Cu", "2b", 0.5, 0, 0.435], ["Sn", "2a", 0, 0, 0.3638], ["Sn", "2a", 0, 0, 0.6525], ["Sn", "2b", 0.5, 0, 0.5676], ["Sn", "2b", 0.5, 0, 0.8621]], "relaxed_in": "r²SCAN", "starting_structure": "a calculated one from the Open Quantum Materials Database"}, "values": {"mean_charges_e": {"La": 1.52, "Pt": -1.47, "Cu": -0.47, "Sn": -0.27}, "charges_of_unlike_sites_e": {"La1": 1.48, "La2": 1.55, "Sn1": 0.11, "Sn2": -0.52, "Sn3": -0.78, "Sn4": 0.1}, "mean_basin_volumes_Å3": {"La": 24.5, "Pt": 26.2, "Cu": 17.1, "Sn": 26.8}}, "ground_state": {"method": "r²SCAN", "program": "our DFT code", "energy_above_hull_meV_per_atom": 9, "magnetic_order": "none"}, "run_times": {"this_property": ["Our DFT code, r²SCAN single point with Bader charges (8 atoms, 540 k-points): 61 s on 4 vCPUs (AMD EPYC)."]}}